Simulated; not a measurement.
{"formula": "BaCu2CoSe4", "space_group": "Ama2", "property": "lattice thermal conductivity", "of": {"temperature_K": 600}, "method": {"name": "the phonons' Boltzmann equation with three-phonon, four-phonon and isotope scattering but none by electrons or spins, and wave-like tunnelling between branches, on forces from r²SCAN", "program": "The DFT code, phono3py 4.13 and FourPhonon 1.3, with our own scripts for the force constants", "known_error": "In our tests near 300 K, some in PBEsol, crystals that were too anharmonic for this method or had imaginary modes came out at 0.3 to 4 times the measured value."}, "notes": ["The crystal is taken as perfectly ordered, and any mixing of its elements on one kind of site, as in a solid solution, would usually lower the conductivity, and greatly if their masses differ widely.", "An element's sites are numbered in the order in which the structure lists them.", "The supercells' electrons are smeared by 0.2 eV, which weakens any anomaly that comes from the Fermi surface.", "Wavevectors q are in the reciprocal axes of the conventional cell.", "The remaining notes are on the crystal's structure and ground state.", "Without a U, r²SCAN can turn an insulating sulfide or selenide with moments into a metal, as r²SCAN did GaV₄S₈ in our tests, though most such metals had no gap in HSE06 either.", "r²SCAN can give a metal moments that are too large, or that the real one lacks, and can choose the wrong order."], "caution": "Some of these results are doubtful; see the notes after them.", "structure": {"cell": {"a": 10.532, "b": 11.459, "c": 6.505}, "sites": [["Ba", "4a", 0, 0, 0], ["Cu", "8c", 0.125, 0.2178, 0.4084], ["Co", "4b", 0.25, 0.3627, 0.9083], ["Se", "4b", 0.25, 0.0558, 0.294], ["Se", "4b", 0.25, 0.3773, 0.2643], ["Se", "8c", 0.0818, 0.2563, 0.7667]], "relaxed_in": "r²SCAN", "starting_structure": "a calculated one from the Open Quantum Materials Database"}, "values": {"conductivity_W_per_m_K": null}, "ground_state": {"method": "r²SCAN", "program": "dft", "energy_above_hull_meV_per_atom": 69, "magnetic_order": "ferromagnetic"}, "notes_on_the_results": {"notes": ["The conductivity isn't settled, since in displacements as large as thermal motion's at 600 K the cubic forces are 36.5% of the harmonic ones, and we trust force constants of the lattice at rest only up to 30%. Its phonons' widths are on average 6.3% of their frequencies. The fitted force constants give no imaginary phonon.", "The solution itself came to 0.75 W/(m K), as a mean over directions. That and the figures below may be far off, and count as no values. In our tests, crystals that were too anharmonic mostly came out at 0.4 to 0.9 times their measured conductivities, but CuI at 4 times. The force constants were fitted to the forces in 86 randomly displaced supercells, without the long-range forces of Born charges, which need a gap.", "By direction, the solution came to 0.80 W/(m K) along a, 0.71 along b and 0.75 along c.", "The forces are those of the ferromagnetic state that was calculated, at 0 K. Heat that the spins carry is left out, and so is their scattering of phonons. That scattering would lower the lattice's part, above all where the spins are disordered. In r²SCAN the crystal has no gap, or one of under 0.1 eV. Heat that electrons carry, which is most of a good metal's, is left out, and so is their scattering of phonons. In our test, InAs, InSb and black phosphorus, whose calculated gaps are under 0.1 eV, came within 13% of their measured conductivities. Cu, TiC and θ-TaN came within 15% of the lattice's part in published calculations that have that scattering, but W was 4 times as high. Al was about 2 to 3.5 times as high as published even without it. TiN, HfN, TaC and NbC, which were checked for their high values, were 4 to 9 times as high as published lattice parts.", "The heat capacity is 1.67 MJ/(m³ K). In displacements as large as classical thermal motion's, the cubic forces are 37% of the harmonic ones. The strongest bonds set that figure, which says little of a loosely held atom. Over all the modes, most of which carry little heat, the phonons' widths are on average 6.3% of their frequencies, and would be 3.8% without four-phonon scattering. Four-phonon collisions make 14% of the scattering of those that carry the heat.", "Half of the heat is carried by phonons below 28 cm⁻¹, and nine tenths below 73, in a spectrum that reaches 274. Half is carried by free paths of over 12 nm, in modes that hold 0.69% of the heat capacity. Half is carried by phonons that are faster than 1.5 km/s, and half by those that live longer than 6.7 ps. These medians follow whichever modes still carry the heat, so more scattering can raise them.", "By frequency, in steps of 10 cm⁻¹ from zero, the shares of the heat are 10, 16, 30, 15, 11, 4, 3, 3, 2 and 2%, with 5% above 100. By branch, counted from the lowest at each wavevector, the first 6 carry 29, 24, 24, 4, 3 and 2%, and the other 42 together 14%.", "These are the 8 modes with the largest shares of the heat on this mesh of 450 wavevectors, each with its number of equivalent wavevectors, its frequency, speed and lifetime, and their joint share: branch 3 at q = (0, 0, 1/9), ×2, 20 cm⁻¹, 3.5 km/s, 28 ps, 5.1%; branch 1 at q = (0, 0, 1/9), ×2, 9 cm⁻¹, 1.5 km/s, 110 ps, 3.5%; branch 1 at q = (1/5, 0, 0), ×2, 10 cm⁻¹, 1.5 km/s, 76 ps, 2.9%; branch 3 at q = (0, 1/5, 1/9), ×4, 28 cm⁻¹, 3.3 km/s, 8.4 ps, 2.4%; branch 3 at q = (1/5, 0, 1/9), ×4, 30 cm⁻¹, 3.2 km/s, 8.0 ps, 2.3%; branch 2 at q = (1/5, 0, 1/9), ×4, 15 cm⁻¹, 1.8 km/s, 26 ps, 2.1%; branch 1 at q = (0, 1/5, 1/9), ×4, 13 cm⁻¹, 1.7 km/s, 29 ps, 2.1%; branch 3 at q = (1/5, 0, 0), ×2, 24 cm⁻¹, 3.8 km/s, 8.7 ps, 2.1%. The modes nearest Γ also stand for the longer waves that the mesh misses, so their shares, and those of the lowest frequencies, depend on the mesh.", "It would be 14% higher without four-phonon scattering, the same with one isotope of each element, and the same by relaxation times. Tunnelling between modes gives 26% of it, or 0.20 W/(m K), which is left out of the shares of the heat above. Our own correction for the longest sound waves, which phono3py's mesh samples poorly, gives 12% of the conductivity. In grains of 100 nm, whose walls scatter every phonon, it is 0.64 W/(m K), or 85% as much. That includes 0.20 W/(m K) of tunnelling, which was calculated again with the walls' scattering added to the modes' widths. Of the heat in those grains, tunnelling aside, half is carried below 32 cm⁻¹ and nine tenths below 82, and the lowest three branches carry 72%. With tunnelling, the conductivity within such a grain is 0.70 W/(m K) along a, 0.63 along b and 0.60 along c. Tunnelling isn't calculated again for the mean values without four-phonon scattering and with one isotope of each element, but is held at 0.20 W/(m K).", "By the fitted force constants, the lowest optical mode at Γ is 46 cm⁻¹, with 64% of its kinetic energy on Ba and 29% on Se (21% on Se3); and the lowest mode of the waves that double the cell, at q = (1/2, 0, 0), is 21 cm⁻¹, with 47% of its kinetic energy on Se (25% on Se3 and 11% on Se1), 31% on Ba and 16% on Cu. Under 40 cm⁻¹ the fit can be off by tens of cm⁻¹, and can hide a weak instability. A mode can be low because its atoms are heavy, so these shares needn't show which atom is held most loosely.", "At 600 K its phonons are strongly damped. Heat then also shifts their frequencies, which is left out, and can change the value by a third or more.", "A separate calculation of its harmonic spectrum, by frozen waves, found no imaginary mode at its own wavevectors."]}, "run_times": {"this_property": ["Drawing of randomly displaced supercells: 1 s on 4 vCPUs (AMD EPYC).", "r²SCAN single point, 90 runs (spin-polarised): from 97 s (48 atoms, 18 k-points) to 14 min (80 atoms, 48 k-points) on 16 vCPUs, summing to 6.2 h.", "phono3py and FourPhonon, phonon Boltzmann transport with three-phonon scattering and randomly sampled four-phonon processes, after a fit of force constants to given forces (16 atoms, 450 three-phonon q-points): 5.4 min on 16 vCPUs (Intel Xeon).", "Together these used 101 vCPU-hours."]}}